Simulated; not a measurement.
{"formula": "CaBi4S7", "space_group": "Cm", "property": "second-order optical susceptibility", "method": {"name": "r²SCAN perturbation theory to third order, for the electrons at low frequency with the ions held, on the structure from r²SCAN+rVV10", "program": "The DFT code, with our own scripts for the figures over directions", "known_error": "In our tests on CdTe, ZnGeP₂, GaAs and ZnO, whose gaps in r²SCAN are under 1.5 eV, the largest entries were 1.2, 1.2, 1.35 and 3.2 times those measured with infrared light (ZnO's by Zu et al., arXiv:2304.14532), and a smaller entry was far rougher."}, "notes": ["The response has local fields but no excitons, and keeps r²SCAN's own gap, which is about 1.4 eV on its k-mesh, though a mesh can miss the band edges.", "d is half of χ⁽²⁾, in Voigt's notation with x along a, y along b and z normal to both. Symmetry, and Kleinman's at low frequency, gives the entries that aren't listed, and all change sign in the inverted crystal.", "A powder's d is Kurtz and Perry's root mean square over orientations, which ignores phase matching. The largest d is a size, without its sign.", "If spin–orbit coupling, which this response leaves out, makes the real gap narrower than r²SCAN's is without it, the electrons' response is probably larger.", "Where a cation has a lone pair, as Pb, Bi and Sn can, r²SCAN can greatly overstate the polar distortion, as it did in PbTiO₃ and Sn₂P₂S₆.", "The tests that give the known error had no compound of Bi.", "The remaining notes are on the crystal's structure and ground state.", "Without spin–orbit coupling, the gap in r²SCAN+rVV10 of a compound of Pb, Bi or Po can be far wider than the real one, as it is in PbTe and Bi₂Te₃.", "With spin–orbit coupling a gap in r²SCAN+rVV10 is usually too narrow, so it needn't be nearer the real one than the gap without."], "caution": "Some of these results are doubtful; see the notes after them.", "structure": {"cell": {"a": 13.419, "b": 3.987, "c": 11.855, "beta": 104.1}, "sites": [["Ca", "2a", 0, 0, 0], ["Bi", "2a", 0.1259, 0, 0.4453], ["Bi", "2a", 0.2505, 0, 0.8616], ["Bi", "2a", 0.425, 0, 0.5844], ["Bi", "2a", 0.767, 0, 0.1867], ["S", "2a", 0.0703, 0, 0.656], ["S", "2a", 0.1399, 0, 0.2152], ["S", "2a", 0.3804, 0, 0.072], ["S", "2a", 0.4801, 0, 0.3836], ["S", "2a", 0.6421, 0, 0.9705], ["S", "2a", 0.7868, 0, 0.4591], ["S", "2a", 0.8569, 0, 0.7868]], "relaxed_in": "r²SCAN+rVV10", "starting_structure": "a calculated one from the Alexandria database"}, "values": {"powder_d_pm_per_V": 46.8, "largest_d_with_pump_and_harmonic_polarised_alike_pm_per_V": 76.3, "light_polarised_for_that_d": "at θ = 59° from z and φ = 134° from x", "d_pm_per_V": {"d12": -38.3, "d32": 29.7, "d13": -29.0, "d11": -26.1, "d31": 22.4, "d33": 9.64}, "refractive_indices_for_light_polarised": {"at θ = 34° from z and φ = 0° from x": 2.933, "at θ = 56° from z and φ = 180° from x": 3.203, "along b": 3.391}, "miller_ratio_pm_per_V": 0.062}, "ground_state": {"method": "r²SCAN+rVV10", "program": "dft", "energy_above_hull_meV_per_atom": 24, "magnetic_order": "none"}, "notes_on_the_results": {"notes": ["Miller's ratio is the powder's d over the cube of the mean linear susceptibility. The run bounds its own numerical error at 0.04 pm/V in an entry of d.", "A polar vibration, at 9 cm⁻¹, is too near zero to tell whether the crystal would distort.", "The remaining notes are on the crystal's structure and ground state.", "In a separate calculation of its elastic constants at 0 K, a strain lowered the structure's energy, so it came out mechanically unstable. These values are for it undistorted."]}, "run_times": {"this_property": ["r²SCAN DFPT Raman tensors and χ⁽²⁾ with their ground state (12 atoms, 72 k-points, 576-point k-mesh for the density and further k-points of its own for the field's response): 20 min on 16 vCPUs (AMD EPYC)."]}}